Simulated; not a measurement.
{"formula": "BaNi2P4", "space_group": "I4/mmm", "property": "surface energy and work function", "of": {"face": "(1 0 1)", "termination": "half a plane of Ba, with NiP at 1.09 Å beneath it as cut"}, "method": {"name": "r²SCAN on a slab", "program": "dft", "known_error": "In our r²SCAN tests, work functions were 0.2 eV too low on average and up to 0.7 (37 faces of 16 crystals), and five elements' mean surface energies within 21% of measurement; compounds' are untested."}, "notes": ["The slab has no spin, so any moment that Ni would take up at the face is left out.", "The surface stress is rough: in our test on one face of a metal, it went from 0.8 to 1.9 N/m with the mesh and the thickness.", "The cut leaves half of one plane on each side, and a face that ends in a whole plane can have very different values.", "The cut breaks 28.1 Ba–P (3.28 to 3.68 Å) and 7.0 Ni–P (2.21 Å) bonds per nm², for the two new faces together.", "The slab is bare and stoichiometric. A learned potential (PET-OMat) chose its cut and starting positions, from which r²SCAN relaxed it. A reconstruction may have been missed, and no other thickness was tried."], "structure": {"cell": {"a": 6.538, "c": 5.744}, "sites": [["Ba", "2a", 0, 0, 0], ["Ni", "4d", 0, 0.5, 0.25], ["P", "8j", 0.257, 0.5, 0]], "relaxed_in": "r²SCAN", "starting_structure": "a calculated one from the Materials Project", "slab": {"atoms": 56, "thickness_A": 17.3, "surface_cell": {"a": 6.54, "b": 8.7, "gamma": 90.0}}}, "values": {"surface_energy_J_per_m2": 0.88, "work_function_eV": 2.62, "tensile_surface_stress_averaged_over_directions_N_per_m": 0.3, "outer_atoms_move_out_from_slab_middle_A": {"Ba": -0.26}}, "ground_state": {"method": "r²SCAN", "program": "dft", "energy_above_hull_meV_per_atom": 0, "magnetic_order": "none"}, "notes_on_the_results": {"notes": ["Another cut of this face gives 0.97 J/m², as the mean of its two sides."]}, "run_times": {"this_property": ["The learned potential PET-OMat, first guess at the structure, which DFT may not use (7 atoms): 10 s on 4 vCPUs (AMD EPYC).", "The learned potential PET-OMat, screening and relaxations of candidate slabs, 3 runs (at most 112 atoms): from 56 s (1 face) to 4.6 min (12 faces) on 16 vCPUs (AMD EPYC), summing to 6.6 min.", "r²SCAN relaxation in a fixed cell, 4 runs (cell with vacuum, 5 steps): from 42 s (28 atoms, 49 k-points) to 72 s (56 atoms, 30 k-points) on 16 vCPUs (AMD EPYC), summing to 3.7 min.", "r²SCAN single point, 6 runs: from 28 s (14 atoms, 1,008 k-points) to 70 s (42 atoms, 60 k-points, cell with vacuum) on 16 vCPUs (AMD EPYC), summing to 5.1 min.", "r²SCAN single point, 2 runs (7 atoms): 63 s (1,750 k-points) and 64 s (1,600 k-points) on 4 vCPUs (AMD EPYC).", "Together these used 4.3 vCPU-hours.", "These runs were for 4 cuts of its faces together."]}}